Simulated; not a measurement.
{"formula": "HgZn2In2I6", "space_group": "P-1", "property": "orbital make-up of the electronic states", "method": {"name": "r²SCAN+rVV10, with Löwdin's projections of the states", "program": "our DFT code", "known_error": "In our tests on 61 crystals, our DFT code and VASP agreed within 0.05 eV on a centre and 1 point on a share nine times in ten, but another choice of orbitals often changes a share by 10 to 60% of itself, and typically moves a centre by 0.1 eV, or by 0.3 for an early metal's d and 0.7 for a metal's p."}, "notes": ["Our DFT code projects the states on free atoms' orbitals, made orthogonal by Löwdin's method, and our own script averages over energy, so counts and shares are approximate.", "A shell's centre is the mean energy of the middle 80% of its filled states, over all its element's atoms, and its marks are the means around their 10% and 90% points. Its count includes its share of the bonds, so a formally empty shell has one too.", "In our tests against measurement (in arXiv:1505.05245 and arXiv:2007.11150), r²SCAN put the d states of Zn and Cd 1.6 to 3.2 eV too high.", "Energies are from the valence-band top, and states are counted down to −17 eV. A shell may have gaps between its marks, so its centre is a mean and needn't be a level. Weight in a distant band can pull a mark far out, and the centre too.", "The shares of the highest filled and the lowest empty state are means over any states that are degenerate with them. Those within 0.3 eV can differ, since a flatter band nearby can outweigh that state.", "The rest of the states lies in shells that aren't named, such as most elements' outer s, or in no orbital, as between the atoms. Most metals' empty p shells aren't projected on, so their neighbours' counts and shares take in part of that weight.", "These states are calculated without spin–orbit coupling, which would split Hg 5d, I 5p and In 5p.", "The remaining notes are on the crystal's structure and ground state.", "The gap of a halide in r²SCAN+rVV10 is typically 25 to 35% too narrow, by our tests.", "With spin–orbit coupling a gap in r²SCAN+rVV10 is usually too narrow, so it needn't be nearer the real one than the gap without."], "values": {"filled_shells": {"Hg 5d": {"electrons_per_atom": 10.0, "centre_eV": -5.77, "lower_mark_eV": -6.1, "upper_mark_eV": -5.5}, "Zn 3d": {"electrons_per_atom": 10.0, "centre_eV": -7.08, "lower_mark_eV": -7.2, "upper_mark_eV": -7.0}, "In 5s": {"electrons_per_atom": 1.9, "centre_eV": -3.12, "lower_mark_eV": -5.2, "upper_mark_eV": -0.4}, "In 5p": {"electrons_per_atom": 1.1, "centre_eV": null, "lower_mark_eV": null, "upper_mark_eV": -1.3}, "I 5p": {"electrons_per_atom": 5.4, "centre_eV": -2.38, "lower_mark_eV": -4.6, "upper_mark_eV": -1.1}}, "shares_within_0.3_eV_of_the_valence_band_top_percent": {"I 5p": 43, "In 5s": 37, "In 5p": 3, "the rest": 16}, "shares_within_0.3_eV_of_the_conduction_band_bottom_percent": {"In 5p": 74, "I 5p": 9, "In 5s": 2, "the rest": 15}, "shares_of_the_highest_filled_state_percent": {"I 5p": 44, "In 5s": 37, "In 5p": 2, "the rest": 17}, "shares_of_the_lowest_empty_state_percent": {"In 5p": 78, "I 5p": 6, "In 5s": 2, "the rest": 14}}, "structure": {"cell": {"a": 7.012, "b": 7.339, "c": 8.79, "alpha": 104.85, "beta": 92.51, "gamma": 110.58}, "sites": [["Hg", "1a", 0, 0, 0], ["Zn", "2i", 0.1788, 0.6851, 0.6608], ["In", "2i", 0.1652, 0.8375, 0.2433], ["I", "2i", 0.2325, 0.4539, 0.3853], ["I", "2i", 0.3039, 0.604, 0.9036], ["I", "2i", 0.3056, 0.0564, 0.6599]], "relaxed_in": "r²SCAN+rVV10", "starting_structure": "a calculated one from the Alexandria database"}, "ground_state": {"method": "r²SCAN+rVV10", "program": "our DFT code", "energy_above_hull_meV_per_atom": 41, "magnetic_order": "none"}, "notes_on_the_results": {"notes": ["Part of In 5p lies far down, among the s bands, which pull its lower mark down to −12.1 eV, and can pull its centre too, which comes out at −3.65 eV, so neither is given as a value."]}, "run_times": {"this_property": ["Our DFT code, r²SCAN+rVV10 single point with density of states (11 atoms, 48 k-points, 567-point k-mesh for the density of states): 89 s on 16 vCPUs (Intel Xeon)."]}}